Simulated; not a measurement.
{"material": "amorphous Si₁₅Ge₁₂Se₇₃", "nominal_atomic_percent": {"Ge": 12.0, "Se": 73.0, "Si": 15.0}, "how_its_cells_were_made": "A learned potential (a NEP) cooled 6 melts of about 100 atoms (starting temperature 1200 K) at 0.7 K/ps, under 0.3 GPa, and another, PET-MAD, annealed them. VASP, in r²SCAN+rVV10 without spin, then relaxed each glass's atoms and volume at 0 K. The melts were cooled under a load, which was chosen to bring six trial glasses near their measured densities. So fast a quench leaves more disorder than a real glass has, and the composition may really crystallise or unmix.", "cell": "Number 6 of 6. One cell's values scatter about the glass's.", "atoms_in_the_cell": {"Ge": 12, "Se": 73, "Si": 15}, "structure": {"method": "A learned potential's quench, last relaxed in r²SCAN+rVV10 by our DFT code.", "cubic_cell_side_angstrom": 14.406, "positions_angstrom": {"Ge": [[12.1, 7.78, 3.78], [5.78, 1.45, 9.6], [13.66, 5.93, 11.95], [13.52, 7.43, 0.63], [1.39, 10.59, 6.58], [1.58, 0.69, 0.6], [7.62, 12.95, 4.69], [5.08, 7.28, 1.71], [9.44, 3.11, 4.73], [8.38, 0.81, 2.0], [12.7, 1.22, 7.96], [10.64, 9.67, 0.98]], "Se": [[3.49, 3.08, 11.71], [7.48, 7.67, 8.82], [11.15, 4.68, 5.21], [4.51, 8.43, 10.13], [7.3, 7.28, 2.64], [2.24, 4.08, 7.52], [8.11, 8.63, 10.92], [7.52, 4.98, 2.31], [13.89, 12.07, 4.12], [5.11, 8.42, 13.99], [4.31, 6.15, 5.21], [11.4, 5.71, 11.21], [7.11, 2.13, 0.45], [1.94, 0.4, 12.67], [7.66, 5.57, 13.48], [10.3, 1.87, 2.9], [2.76, 10.27, 1.82], [11.17, 13.87, 8.43], [7.73, 0.08, 9.56], [7.28, 4.0, 4.43], [12.58, 1.02, 5.6], [9.1, 12.15, 11.89], [0.69, 8.72, 13.84], [3.11, 11.07, 12.6], [9.0, 1.8, 6.66], [11.17, 7.49, 0.27], [6.04, 12.96, 6.46], [2.85, 11.8, 5.1], [0.31, 1.15, 9.2], [13.62, 11.51, 6.39], [8.83, 11.21, 8.16], [9.08, 2.8, 11.47], [3.57, 8.43, 3.12], [12.68, 13.34, 11.67], [14.31, 2.21, 1.27], [10.59, 3.76, 0.07], [12.83, 2.3, 12.18], [5.42, 1.82, 11.92], [11.49, 9.97, 10.57], [13.78, 5.21, 14.2], [0.98, 12.81, 0.97], [1.99, 10.87, 8.85], [11.05, 9.88, 3.3], [7.22, 10.94, 3.49], [5.73, 12.26, 0.16], [3.81, 0.67, 8.53], [9.23, 13.21, 1.05], [12.03, 11.27, 14.33], [4.21, 2.4, 5.19], [6.38, 5.49, 11.48], [9.96, 12.86, 4.98], [14.29, 7.72, 2.84], [3.37, 6.75, 8.86], [6.69, 0.41, 3.58], [1.31, 13.48, 4.48], [1.06, 4.07, 4.09], [11.98, 3.38, 8.66], [5.38, 11.82, 9.83], [0.68, 4.69, 10.51], [0.07, 11.8, 11.58], [8.38, 9.76, 0.28], [9.9, 8.22, 6.3], [4.19, 5.38, 12.11], [10.91, 5.84, 3.1], [3.34, 1.71, 1.82], [12.24, 7.94, 6.14], [2.33, 5.18, 0.69], [14.35, 8.17, 11.67], [9.16, 6.48, 7.74], [4.63, 4.94, 1.46], [5.95, 3.52, 8.41], [1.32, 8.26, 6.01], [4.79, 9.51, 6.62]], "Si": [[10.58, 0.18, 6.34], [11.29, 11.59, 12.18], [13.65, 2.95, 10.15], [4.17, 10.18, 8.74], [11.05, 3.7, 12.24], [2.93, 4.28, 5.35], [7.04, 12.59, 8.47], [7.6, 11.63, 1.34], [8.52, 3.44, 13.6], [1.49, 12.63, 13.15], [3.41, 7.65, 6.75], [1.75, 3.39, 1.99], [9.28, 10.51, 10.31], [4.07, 2.66, 7.46], [4.26, 10.47, 0.11]]}}, "density": {"method": "The volume that VASP's r²SCAN+rVV10 gave after the learned potential's quench.", "known_error": "It was about 4% under the measured density in 32 chalcogenide glasses and films.", "g_per_cm3": 3.92}, "thermal_conductivity": {"method": "Calculated by the harmonic theory of Allen and Feldman, in r²SCAN+rVV10 without spin, by our plane-wave PAW DFT code. That relaxed the cell's atoms again at its volume, to 0.003 eV/Å, and found its force constants by perturbation theory, at 300 eV and Γ. They were interpolated to 4×4×4 wavevectors, with the long-ranged forces of the Born charges. A mode's diffusivity sums its couplings to the others by the heat flux, and we gave that sum's delta function a Gaussian's standard deviation of 0.44 meV, which is four spacings of the lower half of the modes. The modes have Bose–Einstein statistics, and the structure is frozen at every temperature. Anharmonicity, the long free paths of sound waves, any electrons' heat and a film's interfaces are left out.", "known_error": "It usually reads low, and it failed its check on changes. For about 35 chalcogenide glasses and films at room temperature, it gave a median of about 0.75 of the measured value, and 0.6 to 1.15 for eight in ten. Most bulk selenides read about 0.7, as did Ge₂Sb₂Te₅, the best-measured film, while one laboratory's films and two Te-rich glasses mostly read high. It followed the changes among bulk Ge–Ga–Se glasses, but among like tellurides it did worse than assuming none. Other temperatures are unchecked, and many such glasses soften or crystallise below 600 K.", "at_300_k_w_per_m_k": 0.147, "along_x_y_and_z_at_300_k_w_per_m_k": [0.123, 0.164, 0.155], "by_temperature_w_per_m_k": {"100 K": 0.129, "150 K": 0.138, "200 K": 0.143, "250 K": 0.146, "300 K": 0.147, "400 K": 0.149, "500 K": 0.15, "600 K": 0.15}}, "dielectric_response": {"method": "Perturbation theory in r²SCAN+rVV10 by our DFT code, on one shifted k-point, with the ions' part from the harmonic modes at Γ. One soft mode can dominate that part in a cell.", "known_error": "These weren't checked against measurements, and defect levels in a quenched cell's gap can inflate them. In 99 chalcogenide cells the electronic constant was a median 6% above that of a method in VASP, and the static one 9%.", "electronic_dielectric_constant": 5.71, "static_dielectric_constant": 7.34, "mean_born_charges_e": {"Ge": 2.37, "Se": -0.87, "Si": 2.35}}, "run_times": ["r²SCAN+rVV10 relaxation, perturbation theory with a field and Allen–Feldman sums in our DFT code (100 atoms): 1,136 s on 16 vCPUs (AMD EPYC)."]}